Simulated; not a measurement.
{"formula": "BaAsS2", "space_group": "C2", "property": "band gap", "method": {"name": "HSE06, without phonons or spin–orbit coupling, but for the values that name the coupling", "program": "dft", "known_error": "In our tests on 150 semiconductors to which it gave 1 to 4 eV, HSE06 missed the measured gap by 0.3 eV on average, and was up to about 1 eV too narrow in ionic ones."}, "notes": ["Coordinates of k are in the reciprocal axes of the conventional cell."], "values": {"band_gap_eV": 2.11, "gap_type": "indirect", "valence_top_at": "zone-boundary point k = (1, 0, −0.5)", "conduction_bottom_at": "zone-boundary point k = (0.5, 0.5, 0)", "least_direct_gap_eV": 2.59, "least_direct_gap_at": "zone-boundary point k = (0.5, 0.5, 0)", "band_gap_with_spin_orbit_eV": 2.11}, "structure": {"cell": {"a": 11.984, "b": 6.264, "c": 5.898, "beta": 90.68}, "sites": [["Ba", "4c", 0.177, 0, 0.2455], ["As", "4c", 0.0108, 0.4825, 0.7082], ["S", "4c", 0.0785, 0.1538, 0.7483], ["S", "4c", 0.1772, 0.4954, 0.2496]], "relaxed_in": "r²SCAN+rVV10", "starting_structure": "a calculated one from the Alexandria database"}, "ground_state": {"method": "r²SCAN+rVV10", "program": "dft", "energy_above_hull_meV_per_atom": 70, "band_gap_eV": 1.54, "magnetic_order": "none"}, "notes_on_the_results": {"notes": ["Spin–orbit coupling doesn't change the gap in r²SCAN on this structure, and so is taken not to change HSE06's.", "The remaining notes are on the crystal's structure and ground state.", "Another structure of this formula, one from Alexandria in space group P2_1/c, lies 42 meV per atom below the crystal."]}, "run_times": {"this_property": ["HSE06 single point with band energies (8 atoms, 48 k-points, bands at 3 k-points): 20 s on 16 vCPUs (AMD EPYC).", "r²SCAN single point, 2 runs (8 atoms): 10 s (48 k-points) and 23 s (192 k-points) on 4 vCPUs (AMD EPYC).", "r²SCAN single point with band energies, 2 runs (8 atoms, 48 k-points): 15 s (bands at 28 k-points) and 22 s (bands at 80 k-points) on 4 vCPUs (AMD EPYC).", "r²SCAN+SOC single point with band energies (8 atoms, 48 k-points, with a search for the band edges over many further k-points): 28 s on 16 vCPUs (AMD EPYC).", "Together these used 17 vCPU-minutes.", "Of these, the runs added for a study of the band edges with spin–orbit coupling (methods run: r²SCAN, r²SCAN+SOC) used 12 vCPU-minutes.", "A calculation may also rest on runs that weren't added for it."]}}